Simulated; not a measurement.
{"formula": "CrPd5Cu2", "space_group": "Pbam", "property": "orbital make-up of the electronic states", "method": {"name": "r²SCAN, with Löwdin's projections of the states", "program": "our DFT code", "known_error": "In our tests on 61 crystals, our DFT code and VASP agreed within 0.05 eV on a centre and 1 point on a share nine times in ten, but another choice of orbitals often changes a share by 10 to 60% of itself, and typically moves a centre by 0.1 eV, or by 0.3 for an early metal's d and 0.7 for a metal's p."}, "notes": ["Our DFT code projects the states on free atoms' orbitals, made orthogonal by Löwdin's method, and our own script averages over energy, so counts and shares are approximate.", "A shell's centre is the mean energy of the middle 80% of its filled states, over all its element's atoms, and its marks are the means around their 10% and 90% points. Its count includes its share of the bonds, so a formally empty shell has one too.", "Energies are from the Fermi level, and states are counted down to −12 eV, or −17 for Cr 3d. A shell may have gaps between its marks, so its centre is a mean and needn't be a level. Weight in a distant band can pull a mark far out, and the centre too.", "Densities of states are of both spins, and are converged to about 5%, except beside narrow peaks and in dips. Those at the Fermi level are averaged over about 0.1 eV, so beside a steep edge they take in its tail.", "The rest of the states lies in shells that aren't named, such as most elements' outer s, or in no orbital, as between the atoms. Most metals' empty p shells aren't projected on, so their neighbours' counts and shares take in part of that weight.", "The remaining notes are on the crystal's structure and ground state.", "r²SCAN puts the magnetic metals Cr, Fe and Co too low in energy beside many of their compounds, so one that has been made can seem unstable, most of all where that element is among its competing phases.", "r²SCAN can give a metal moments that are too large, or that the real one lacks, and can choose the wrong order."], "values": {"filled_shells": {"Cr 3d": {"electrons_per_atom": 4.8, "centre_eV": -2.04, "lower_mark_eV": -4.5, "upper_mark_eV": -0.5}, "Pd 4d": {"electrons_per_atom": 9.4, "centre_eV": -2.84, "lower_mark_eV": -4.8, "upper_mark_eV": -0.8}, "Cu 3d": {"electrons_per_atom": 9.8, "centre_eV": -2.28, "lower_mark_eV": -3.9, "upper_mark_eV": -1.0}}, "states_at_the_fermi_level_per_eV_per_atom": 0.53, "mean_states_per_eV_per_atom_in_ranges_from_the_fermi_level": {"−1.5 to 0 eV": 1.5, "−0.3 to 0 eV": 0.61, "0 to 0.3 eV": 0.54, "0 to 1.5 eV": 0.41}, "shares_at_the_fermi_level_percent": {"Pd 4d": 51, "Cr 3d": 25, "Cu 3d": 6, "the rest": 19}, "states_at_the_fermi_level_per_eV_per_atom_of_its_element": {"Cr 3d": 1.04, "Pd 4d": 0.43, "Cu 3d": 0.12}}, "structure": {"cell": {"a": 5.367, "b": 10.64, "c": 3.924}, "sites": [["Cr", "2a", 0, 0, 0], ["Pd", "2c", 0, 0.5, 0], ["Pd", "4g", 0.0396, 0.2434, 0], ["Pd", "4h", 0.2199, 0.8822, 0.5], ["Cu", "4h", 0.2187, 0.6293, 0.5]], "relaxed_in": "r²SCAN", "starting_structure": "a calculated one from the Alexandria database"}, "ground_state": {"method": "r²SCAN", "program": "our DFT code", "energy_above_hull_meV_per_atom": 25, "magnetic_order": "ferromagnetic"}, "notes_on_the_results": {"notes": ["Within 1.5 eV of the Fermi level the density of states, per eV and atom and averaged over about 0.1 eV, is highest (2.47) at −0.75 eV. Within 1.5 eV of the Fermi level it is lowest (0.30) at the upper end of that range."]}, "run_times": {"this_property": ["Our DFT code, r²SCAN single point with density of states, 2 runs (16 atoms, 1,428-point k-mesh for the density of states, spin-polarised): 85 s (252 k-points) and 1.9 min (700 k-points) on 16 vCPUs (AMD EPYC)."]}}